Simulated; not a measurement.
{"formula": "Ba2InIrO6", "space_group": "C2/m", "property": "magnetic ground state among collinear orders", "method": {"name": "r²SCAN", "program": "dft", "known_error": "On insulators without a U in our tests, it told rightly whether a magnet has a net moment or is an antiferromagnet in 124 of 135, missed measured ordered moments by 0.4 μB on average, and gave an order to 9 of 22 that really have none. Its competing phases and elements may have used one too. Put on one zero, their energies agreed within 0.13 meV per atom in nine of ten, but about one magnetic run in fifty ended in another state."}, "notes": ["The moments are spins alone, and a site's is that within a sphere whose radius is about 0.4 of its atom's shortest bond. That holds only a third to three quarters of a 4d or 5d ion's spin.", "A label such as Ir1 counts that element's sites, in the structure's order.", "The values with spin–orbit coupling rest on a further run, with no atom moved and the spins started along c. All the others leave it out.", "A real form can lie above another if it is made at high pressure or temperature. DFT can also misrank two forms, as r²SCAN puts rutile above anatase, and hcp Co above bcc.", "With spin–orbit coupling a gap in r²SCAN is usually too narrow, so it needn't be nearer the real one than the gap without.", "The magnetic orders were compared without spin–orbit coupling, which is strong on Ir, and can change which is lowest."], "caution": "Some of these results are doubtful; see the notes after them.", "values": {"magnetic_order": "ferromagnetic", "kind_of_order_is_decided_in_this_method": true, "net_moment_μB_per_formula_unit": 2.0, "magnetisation_T": 0.16, "site_moments_μB": {"Ir1": 0.86, "Ir2": 0.84, "O5": 0.13, "O1": 0.08, "O4": 0.15, "O2": 0.14, "O6": 0.1, "O3": 0.08}, "with_spin_orbit": {"sizes_of_spin_moments_μB": {"Ir": 0.72, "O": 0.1}, "net_spin_moment_μB_per_formula_unit": 1.72}, "without_it_on_the_same_k_points": {"sizes_of_spin_moments_μB": {"Ir": 0.85, "O": 0.12}, "net_spin_moment_μB_per_formula_unit": 2.0}, "list_of_orders_from_another_structure_or_filling": [{"order": "parallel spins", "energy_meV_per_magnetic_atom": 0}, {"order": "spins opposed in none of the Ir–Ir pairs at 5.70 Å and all at 6.02 Å", "energy_meV_per_magnetic_atom": 4.5}, {"order": "spins opposed in all of the Ir–Ir pairs at 5.70 Å and none at 6.02 Å", "energy_meV_per_magnetic_atom": 5.6}, {"order": "spins opposed in 1/3 of the Ir–Ir pairs at 5.70 Å and 1/3 at 6.02 Å", "energy_meV_per_magnetic_atom": 7.6}]}, "structure": {"cell": {"a": 10.168, "b": 5.855, "c": 14.577, "beta": 90.35}, "sites": [["Ba", "4i", 0.0037, 0, 0.758], ["Ba", "4i", 0.3327, 0, 0.9085], ["Ba", "4i", 0.3412, 0, 0.5999], ["In", "2a", 0, 0, 0], ["In", "4i", 0.325, 0, 0.3513], ["Ir", "2c", 0, 0, 0.5], ["Ir", "4i", 0.3354, 0, 0.1587], ["O", "4i", 0.1304, 0, 0.3994], ["O", "4i", 0.1779, 0, 0.0791], ["O", "4i", 0.4843, 0, 0.2492], ["O", "8j", 0.0796, 0.2578, 0.9131], ["O", "8j", 0.1021, 0.2384, 0.5626], ["O", "8j", 0.2435, 0.2682, 0.7597]], "relaxed_in": "r²SCAN", "starting_structure": "a measured one from the Crystallography Open Database"}, "ground_state": {"method": "r²SCAN", "program": "dft", "energy_above_hull_meV_per_atom": 16}, "notes_on_the_results": {"notes": ["By their coarse meshes of k-points, the list's energies can be several meV off.", "The runs in the list of orders had another structure, spin state or filling of the orbitals than the ground state, so their energies don't measure the coupling of its spins.", "The crystal's relaxation began in space group P-3m1 with 30 atoms in the primitive cell, and didn't keep that symmetry.", "The crystal lies 16 meV per atom above another structure of this formula, one from Alexandria in space group Fm-3m.", "This is the lowest state found from 16 collinear starts. The list's distances and energies, per Ir, are from rougher runs with fewer k-points, on the structure to which parallel spins first relaxed. With the two compared states relaxed and with the full k-points, the best other state lies 12.0 meV per Ir higher. The list leaves out further states, from +8.2 up.", "Parallel spins gain 44 meV per Ir by a distortion that changes the crystal's symmetry, to which an opposed order led, and the comparison allows for that.", "Without a U, the gap in r²SCAN of a compound with moments on an open d shell can be several times too narrow.", "By the formula's charges, its Ir has four 5d electrons, and in an octahedron spin–orbit coupling usually leaves such an ion with no moment (J = 0). So the real crystal may well have no moments on Ir, and no order of them. In our tests K₂OsBr₆ and Ba₂YIrO₆ kept their moments even with the coupling, though both are really non-magnetic (Warzanowski et al., doi:10.1103/PhysRevB.108.125120, 2023; and Hammerath et al., arXiv:1707.06027, 2017)."]}}